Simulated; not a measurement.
{"formula": "ZrRhPtZn", "space_group": "I-4m2", "property": "electric field gradients and quadrupole couplings", "method": {"name": "r²SCAN", "program": "dft", "known_error": "These runs use's own PAW data, which differ from the ground state's."}, "notes": ["The gradients are for atoms at rest. Vzz is the tensor's principal value of largest size. A coupling is the size of eQVzz/h, for the isotope's tabulated quadrupole moment Q (Stone, IAEA, INDC(NDS)-0833, 2021).", "Spin–orbit coupling is left out, which can move the gradients at and beside Pt. In our tests it moved some heavy elements' by next to nothing, and Bi's in Bi₂Se₃ by over half.", "We haven't compared a gradient at Pt with measurement, so the known error doesn't cover it."], "caution": "Some of these results are doubtful; see the notes after them.", "structure": {"cell": {"a": 4.157, "c": 7.306}, "sites": [["Zr", "2a", 0, 0, 0], ["Rh", "2c", 0, 0.5, 0.25], ["Pt", "2d", 0, 0.5, 0.75], ["Zn", "2b", 0, 0, 0.5]], "relaxed_in": "r²SCAN", "starting_structure": "a calculated one from the Alexandria database"}, "values": {"sites": {"Zr": {"Vzz_1e21_V_per_m2": -1.85, "asymmetry": 0.0, "isotope": "91Zr", "quadrupole_coupling_size_MHz": 7.87, "highest_NQR_line_MHz": 2.36}, "Rh": {"Vzz_1e21_V_per_m2": 3.08, "asymmetry": 0.0}, "Pt": {"Vzz_1e21_V_per_m2": 9.68, "asymmetry": 0.0, "Vzz_axis": "along c"}, "Zn": {"Vzz_1e21_V_per_m2": -1.31, "asymmetry": 0.0, "isotope": "67Zn", "quadrupole_coupling_size_MHz": 3.85, "highest_NQR_line_MHz": 1.16}}}, "ground_state": {"method": "r²SCAN", "program": "dft", "energy_above_hull_meV_per_atom": 4, "magnetic_order": "none"}, "notes_on_the_results": {"notes": ["By Löwdin's projections in the DFT code, Pt's d orbitals hold 9.01 electrons, and dxy + dx²−y² − (dxz + dyz)/2 − dz² is −0.02, with z along the axis of Vzz. These counts move charge from anions to cations, so they compare only between sites with like neighbours, and to about 0.03 electron. A positive imbalance makes Vzz more positive, but uneven p orbitals, which aren't counted, often outweigh it.", "The gradient at Pt is what is left of large parts that cancel.", "At Zr, Rh and Zn, a coarser mesh of k-points may change the gradient by up to a quarter, or by 0.04 × 10²¹ V/m² where it is small."]}, "run_times": {"this_property": ["r²SCAN single point with electric field gradients (4 atoms, 16,000 k-points): 3.4 min on 4 vCPUs (Intel Xeon).", "r²SCAN single point with electric field gradients on a coarser k-mesh as a check (4 atoms, 6,400 k-points): 39 s on 4 vCPUs (Intel Xeon).", "r²SCAN single point (4 atoms, 3,456 k-points): 32 s on 4 vCPUs (AMD EPYC).", "Together these used 18 vCPU-minutes."]}}